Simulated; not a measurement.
{"formula": "Pd2AgAu8", "space_group": "C2/m", "property": "relaxed structure and formation energy", "method": {"name": "r²SCAN", "program": "dft", "known_error": "On alloys and other crystals with few anions or none in our tests, it missed measured formation enthalpies by 0.05 eV per atom and volumes by 1.5% on average. Its competing phases and elements may have used any of our builds. Put on one zero, their energies agreed within 0.13 meV per atom in nine of ten, but about one magnetic run in fifty ended in another state."}, "notes": ["A learned potential took the relaxation's first steps, and DFT finished it. No distortion of lower symmetry was looked for, except any that an order of spins or orbitals brings, so the crystal may be unstable against one.", "The values with spin–orbit coupling rest on a further run, with no atom moved. All the others leave it out.", "The hull is built from a list of measured and predicted phases of these elements, in the same method. Most of those were relaxed by a learned potential and then loosely by DFT, which in a few left the potential's cell as it was.", "In our tests the cohesive energies of 22 transition metals missed by 0.4 eV per atom on average, and a compound carries its elements' errors in proportion.", "The states at the Fermi level are averaged over about 0.1 eV.", "A label such as Au1 counts that element's sites, in the structure's order.", "The formation energy is relative to fcc Pd (ferromagnetic in r²SCAN, unlike the real metal; the moments lower that metal by about 10 meV per Pd atom), fcc Ag and fcc Au.", "Our list of phases has no other structure of this formula, so none was compared."], "values": {"formation_energy_eV_per_atom": -0.083, "energy_above_hull_meV_per_atom": 4, "cohesive_energy_eV_per_atom": 3.58, "band_gap_eV": 0.0, "states_at_fermi_level_per_eV_per_atom": 0.29, "unenhanced_sommerfeld_coefficient_mJ_per_K2_per_mol_of_atoms": 0.69, "density_g_per_cm3": 16.86, "volume_Å3_per_atom": 16.98, "magnetic_order": "none", "formation_energy_with_spin_orbit_eV_per_atom": -0.085, "band_gap_with_spin_orbit_eV": 0.0, "states_at_fermi_level_with_spin_orbit_per_eV_per_atom": 0.3, "dimensions_of_bonding": 3, "is_polar": false, "nearest_neighbours_Å": {"Pd–Au": 2.83, "Ag–Au": 2.88}, "neighbours": {"Pd": "10 Au at 2.83 to 2.89 Å and 2 Pd at 2.90 Å [cuboctahedron]", "Ag": "12 Au at 2.88 to 2.92 Å [cuboctahedron]", "Au1": "3 Pd (1 at 2.84 and 2 at 2.86 Å), 8 Au at 2.86 to 2.95 Å and 1 Ag at 2.90 Å [cuboctahedron]", "Au2": "3 Pd (1 at 2.86 and 2 at 2.89 Å), 8 Au at 2.86 to 2.91 Å and 1 Ag at 2.88 Å [cuboctahedron]", "Au3": "3 Pd (1 at 2.83 and 2 at 2.86 Å), 7 Au at 2.86 to 2.92 Å and 2 Ag at 2.92 Å [cuboctahedron]", "Au4": "1 Pd at 2.85 Å, 9 Au at 2.89 to 2.93 Å and 2 Ag at 2.89 Å [cuboctahedron]"}, "lowest_mixture_of_other_formulas": [{"formula": "Pd3Au8", "space_group": "C2/m", "share_of_atoms": 0.636, "formation_energy_eV_per_atom": -0.099, "structure_is_from": "Alexandria"}, {"formula": "AgAu3", "space_group": "Pm-3m", "share_of_atoms": 0.331, "formation_energy_eV_per_atom": -0.06, "structure_is_from": "the Materials Project"}, {"formula": "PdAgAu2", "space_group": "P4/mmm", "share_of_atoms": 0.033, "formation_energy_eV_per_atom": -0.122, "structure_is_from": "Alexandria"}], "energy_above_that_mixture_meV_per_atom": 4}, "structure": {"cell": {"a": 14.639, "b": 4.108, "c": 6.439, "beta": 105.35}, "sites": [["Pd", "4i", 0.273, 0, 0.3629], ["Ag", "2a", 0, 0, 0], ["Au", "4i", 0.0941, 0, 0.4571], ["Au", "4i", 0.1826, 0, 0.9115], ["Au", "4i", 0.3614, 0, 0.8103], ["Au", "4i", 0.4533, 0, 0.2715]], "relaxed_in": "r²SCAN", "before_relaxation": {"source": "a calculated one from the Alexandria database", "space_group": "C2/m", "cell": {"a": 14.901, "b": 4.099, "c": 6.527, "beta": 105.58}, "sites": [["Pd", "4i", 0.2729, 0, 0.3633], ["Ag", "2a", 0, 0, 0], ["Au", "4i", 0.094, 0, 0.4568], ["Au", "4i", 0.1827, 0, 0.9111], ["Au", "4i", 0.3614, 0, 0.8109], ["Au", "4i", 0.4534, 0, 0.2719]]}}, "notes_on_the_results": {"notes": ["The relaxed crystal is itself among the listed phases, one from Alexandria.", "No lower state came from starting with parallel or opposed spins."]}, "run_times": {"relaxation_and_ground_state": ["The learned potential PET-MAD, first guess at the structure, which DFT may not use (11 atoms): 20 s on 4 vCPUs (Intel Xeon).", "r²SCAN single point, 4 runs (11 atoms): from 24 s (60 k-points, spin-polarised) to 28 s (240 k-points, light settings) on 4 vCPUs (Intel Xeon), summing to 1.8 min.", "r²SCAN single point, 9 runs: from 11 s (11 atoms, 200 k-points, spin-polarised, light settings) to 89 s (22 atoms, 120 k-points, spin-polarised, light settings) on 16 vCPUs (Intel Xeon), summing to 4.7 min.", "r²SCAN relaxation, 2 runs (11 atoms): 13 s (512 k-points, 4 steps) and 28 s (225 k-points, 5 steps) on 16 vCPUs.", "r²SCAN single point with band energies (11 atoms, 240 k-points, bands at 366 k-points): 35 s on 16 vCPUs (Intel Xeon).", "r²SCAN single point with density of states (11 atoms, 135 k-points, 1,080-point k-mesh for the density of states): 13 s on 16 vCPUs (Intel Xeon).", "r²SCAN+SOC single point with density of states (11 atoms, 135 k-points, 1,080-point k-mesh for the density of states): 96 s on 16 vCPUs (Intel Xeon).", "Together these used 2.2 vCPU-hours."]}}